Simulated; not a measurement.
{"formula": "C6H4Cl8N2P4", "space_group": "P2_1/c", "property": "orbital make-up of the electronic states", "method": {"name": "r²SCAN+rVV10, with Löwdin's projections of the states", "program": "our DFT code", "known_error": "In our tests on 61 crystals, our DFT code and VASP agreed within 0.05 eV on a centre and 1 point on a share nine times in ten, but another choice of orbitals often changes a share by 10 to 60% of itself, and typically moves a centre by 0.1 eV, or by 0.3 for an early metal's d and 0.7 for a metal's p."}, "notes": ["Our DFT code projects the states on free atoms' orbitals, made orthogonal by Löwdin's method, and our own script averages over energy, so counts and shares are approximate.", "A shell's centre is the mean energy of the middle 80% of its filled states, over all its element's atoms, and its marks are the means around their 10% and 90% points. Its count includes its share of the bonds, so a formally empty shell has one too.", "Energies are from the valence-band top, and states are counted down to −12 eV. A shell may have gaps between its marks, so its centre is a mean and needn't be a level. Weight in a distant band can pull a mark far out, and the centre too.", "The shares of the highest filled and the lowest empty state are means over any states that are degenerate with them. Those within 0.3 eV can differ, since a flatter band nearby can outweigh that state.", "The rest of the states lies in shells that aren't named, such as most elements' outer s, or in no orbital, as between the atoms.", "The remaining notes are on the crystal's structure and ground state.", "In a crystal of molecules, the gap in r²SCAN+rVV10 was typically 35 to 45% narrower than by G₀W₀ in our tests."], "caution": "Some of these results are doubtful; see the notes after them.", "values": {"filled_shells": {"C 2p": {"electrons_per_atom": 2.8, "centre_eV": -4.54, "lower_mark_eV": -9.5, "upper_mark_eV": -0.7}, "H 1s": {"electrons_per_atom": 0.7, "centre_eV": -5.62, "lower_mark_eV": -9.6, "upper_mark_eV": -3.2}, "P 3p": {"electrons_per_atom": 2.1, "centre_eV": -3.84, "lower_mark_eV": -6.7, "upper_mark_eV": -0.6}, "N 2p": {"electrons_per_atom": 3.9, "centre_eV": -5.3, "lower_mark_eV": -10.6, "upper_mark_eV": -1.2}, "Cl 3p": {"electrons_per_atom": 5.2, "centre_eV": -2.87, "lower_mark_eV": -5.9, "upper_mark_eV": -1.2}}, "shares_within_0.3_eV_of_the_valence_band_top_percent": {"C 2p": 29, "P 3p": 29, "Cl 3p": 22, "N 2p": 4, "the rest": 16}, "shares_within_0.3_eV_of_the_conduction_band_bottom_percent": {"P 3p": 39, "Cl 3p": 32, "C 2p": 3, "H 1s": 1, "the rest": 24}, "shares_of_the_highest_filled_state_percent": {"C 2p": 33, "P 3p": 29, "Cl 3p": 17, "N 2p": 5, "the rest": 16}, "shares_of_the_lowest_empty_state_percent": {"P 3p": 39, "Cl 3p": 30, "C 2p": 4, "H 1s": 2, "the rest": 25}}, "structure": {"cell": {"a": 6.302, "b": 20.183, "c": 7.541, "beta": 113.81}, "sites": [["C", "4e", 0.0417, 0.0617, 0.0871], ["C", "4e", 0.185, 0.5386, 0.5031], ["C", "4e", 0.2269, 0.0233, 0.0905], ["H", "4e", 0.3273, 0.5693, 0.5061], ["H", "4e", 0.4024, 0.0418, 0.1623], ["P", "4e", 0.1135, 0.1988, 0.0764], ["P", "4e", 0.1292, 0.1403, 0.414], ["N", "4e", 0.0853, 0.1255, 0.1786], ["Cl", "4e", 0.1547, 0.5956, 0.0669], ["Cl", "4e", 0.1841, 0.6993, 0.6785], ["Cl", "4e", 0.3517, 0.1733, 0.9621], ["Cl", "4e", 0.375, 0.0697, 0.5576]], "relaxed_in": "r²SCAN+rVV10", "starting_structure": "a measured one from the Crystallography Open Database"}, "ground_state": {"method": "r²SCAN+rVV10", "program": "our DFT code", "energy_above_hull_meV_per_atom": 158, "magnetic_order": "none"}, "notes_on_the_results": {"notes": ["What a shell has below the lowest energy that is counted, as in the 2s bands of N, O and F, is left out, so its count can be short. That limit may run through a band here, so the marks and centres of N 2p may depend on it."]}, "run_times": {"this_property": ["Our DFT code, r²SCAN+rVV10 single point with density of states (48 atoms, 60 k-points, 240-point k-mesh for the density of states): 3.1 min on 16 vCPUs (Intel Xeon)."]}}